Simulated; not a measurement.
{"formula": "MgZr3N", "space_group": "Pm-3m", "property": "shifts of the vibrations at Γ with pressure", "method": {"name": "harmonic modes at Γ, from force constants by perturbation theory in r²SCAN, in cells with 2% less and more volume, with the shape and atoms relaxed", "program": "The DFT code, with our own scripts for the modes and their slopes", "known_error": "In our only test on a metal, Sb, the slope was nearly twice the measured one, while in 14 insulators without moments, half of 62 measured slopes, all under 10 cm⁻¹ per GPa, were met within 0.4."}, "notes": ["A Grüneisen parameter is −d ln ν/d ln V, and a slope is that times the frequency over the bulk modulus, both at zero pressure and 0 K.", "In our tests, two codes' Grüneisen parameters differed by up to 0.15 for lines above 170 cm⁻¹, and mostly by up to 0.4 for those from 90 to 150, and none under 90 was compared. For a line near 90 cm⁻¹ that pressure softens fast, they were −5.9 and −4.4.", "In our tests on 20 non-magnetic metals in r²SCAN, 1.5 times the k-points along each axis changed the highest line's Grüneisen parameter by 3% or less in 18, and by 10 and 14% in the other two.", "The k-points can move a metal's low modes far: in our tests a denser mesh raised one by half in one metal, and made a large imaginary one real in another."], "caution": "Some of these results are doubtful; see the notes after them.", "structure": {"cell": {"a": 4.518}, "sites": [["Mg", "1a", 0, 0, 0], ["Zr", "3c", 0, 0.5, 0.5], ["N", "1b", 0.5, 0.5, 0.5]], "relaxed_in": "r²SCAN", "starting_structure": "a calculated one, made by putting other elements into a structure from the Materials Project or the Crystallography Open Database and relaxing it with the learned potential PET-OMat"}, "values": {"highest_mode_slope_cm-1_per_GPa": 7.6, "highest_mode_gruneisen_parameter": 1.94, "least_gruneisen_parameter_of_modes_from_50_cm-1": 0.86, "modes": [{"frequency_cm-1": 165, "symmetry": "T1u", "allowed_in": "infrared", "gruneisen_parameter": 1.2, "slope_cm-1_per_GPa": 1.6, "kinetic_energy_and_motion": "Zr 90%"}, {"frequency_cm-1": 189, "symmetry": "T2u", "allowed_in": "neither Raman nor infrared", "gruneisen_parameter": 0.86, "slope_cm-1_per_GPa": 1.2, "kinetic_energy_and_motion": "Zr 100%"}, {"frequency_cm-1": 252, "symmetry": "T1u", "allowed_in": "infrared", "gruneisen_parameter": 1.4, "slope_cm-1_per_GPa": 2.7, "kinetic_energy_and_motion": "Mg 91%"}, {"frequency_cm-1": 518, "symmetry": "T1u", "allowed_in": "infrared", "gruneisen_parameter": 1.94, "slope_cm-1_per_GPa": 7.6, "kinetic_energy_and_motion": "N 85%; stretches Zr–N"}], "bulk_modulus_GPa": 132}, "ground_state": {"method": "r²SCAN", "program": "dft", "energy_above_hull_meV_per_atom": 34, "magnetic_order": "none"}, "notes_on_the_results": {"notes": ["If it's really a metal, free electrons largely hide the infrared lines.", "A separate calculation of its harmonic spectrum, by frozen waves, found no imaginary mode at its own wavevectors."]}, "run_times": {"this_property": ["r²SCAN relaxation in a fixed cell, 3 runs (5 atoms, 11×11×11 k-mesh, 1 step): 8 to 9 s each on 4 vCPUs (Intel Xeon), summing to 26 s.", "r²SCAN DFPT Γ-point phonons with their ground state, 3 runs (5 atoms, 11×11×11 k-mesh): 2.5 to 3.1 min each on 16 vCPUs (Intel Xeon), summing to 8.3 min.", "Together these used 2.2 vCPU-hours."]}}